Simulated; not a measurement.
{"formula": "Yb3SnO", "space_group": "Pm-3m", "property": "surface energy and work function", "of": {"face": "(1 1 1)", "terminations": ["O, with Yb3Sn at 1.37 Å beneath it as cut", "Yb3Sn, with O at 1.37 Å beneath it as cut"]}, "method": {"name": "r²SCAN on a slab", "program": "dft", "known_error": "In our r²SCAN tests, work functions were 0.2 eV too low on average and up to 0.7 (37 faces of 16 crystals), and five elements' mean surface energies within 21% of measurement; compounds' are untested."}, "notes": ["The surface stress is rough: in our test on one face of a metal, it went from 0.8 to 1.9 N/m with the mesh and the thickness.", "The cut breaks 15.3 Yb–Sn (3.36 Å), 15.3 Yb–Yb (3.36 Å) and 7.6 Yb–O (2.38 Å) bonds per nm², for the two new faces together.", "The slab's two sides differ, so its energy and stress are their means, and any pair of numbers is in the order of the terminations.", "The slab is bare and stoichiometric. A learned potential (PET-OMat) chose its cut and starting positions, from which r²SCAN relaxed it, with its middle held. A reconstruction may have been missed, and no other thickness was tried.", "The values leave out spin–orbit coupling.", "The remaining notes are on the crystal's structure and ground state.", "r²SCAN binds trivalent Yb too weakly, by about 0.6 eV for each Yb atom beyond its usual error, and divalent YbCl₂ by 0.4, in our tests against measurement."], "caution": "Some of these results are doubtful; see the notes after them.", "structure": {"cell": {"a": 4.758}, "sites": [["Yb", "3c", 0, 0.5, 0.5], ["Sn", "1a", 0, 0, 0], ["O", "1b", 0.5, 0.5, 0.5]], "relaxed_in": "r²SCAN", "starting_structure": "a measured one from the Crystallography Open Database", "slab": {"atoms": 30, "thickness_A": 16.5, "surface_cell": {"a": 6.73, "b": 6.73, "gamma": 60.0}}}, "values": {"mean_surface_energy_J_per_m2": 1.16, "work_function_eV": [3.61, 3.4], "mean_tensile_surface_stress_averaged_over_directions_N_per_m": 0.3, "outer_atoms_move_out_from_slab_middle_A": [{"O": -0.41}, {"Yb": 0.12, "Sn": -0.08}]}, "ground_state": {"method": "r²SCAN", "program": "dft", "energy_above_hull_meV_per_atom": 0, "magnetic_order": "none"}, "notes_on_the_results": {"notes": ["Those differ slightly, which adds to the error of any difference between the runs, and can by itself fail a check.", "Another cut of this face gives 1.15 J/m².", "The remaining notes are on the crystal's structure and ground state.", "r²SCAN puts ytterbium's filled 4f states too high, which often closes a gap. In that functional the crystal's electrons nearly fill whole bands, so the real one may well be a semiconductor.", "Spin–orbit coupling takes the ground state's density of states at the Fermi level from 0.39 to 8.24 per eV per atom. So large a change may come from a sharp peak, and is then unreliable."]}, "run_times": {"this_property": ["The learned potential PET-OMat, first guess at the structure, which DFT may not use (5 atoms): 8 s on 4 vCPUs (AMD EPYC).", "The learned potential PET-OMat, screening and relaxations of candidate slabs, 3 runs (at most 112 atoms): from 30 s (1 face) to 2.1 min (7 faces) on 16 vCPUs (AMD EPYC), summing to 3.7 min.", "r²SCAN relaxation in a fixed cell (30 atoms, 36 k-points, cell with vacuum, 7 steps): 58 s on one H100 GPU.", "r²SCAN relaxation in a fixed cell (30 atoms, 36 k-points, cell with vacuum, 5 steps): 27 min on 4 vCPUs (Intel Xeon Platinum 8488C).", "r²SCAN single point (30 atoms, 81 k-points, cell with vacuum): 19 s on one H100 GPU.", "r²SCAN single point, 3 runs: from 77 s (10 atoms, 1,134 k-points) to 17 min (30 atoms, 81 k-points, cell with vacuum) on 4 vCPUs, summing to 20 min.", "r²SCAN relaxation in a fixed cell, 3 runs (24 k-points, cell with vacuum): from 84 s (50 atoms, 5 steps) to 2.7 min (50 atoms, 6 steps) on 16 vCPUs, summing to 6.7 min.", "r²SCAN single point (60 atoms, 45 k-points, cell with vacuum): 7 s on one H100 GPU.", "r²SCAN single point (10 atoms, 1,080 k-points): 2.1 min on 4 vCPUs (AMD EPYC 9R45).", "r²SCAN single point, 3 runs: from 27 s (10 atoms, 1,080 k-points) to 2.5 min (50 atoms, 54 k-points, cell with vacuum) on 16 vCPUs (AMD EPYC), summing to 4.0 min.", "Together these used 7.1 vCPU-hours and 83 s of an H100.", "These runs were for 5 cuts of its faces together."]}}